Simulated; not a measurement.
{"formula": "InAl7N8", "space_group": "Cm", "property": "a dopant's or impurity's charge states, levels and formation energy", "of": {"defect": "interstitial Na"}, "series": ["Guests between the atoms in InAl7N8 (Cm)", "Na between the atoms in different crystals"], "results": {"r²SCAN": {"method": {"name": "r²SCAN supercell at one k-point, searched from several starting structures in PBEsol, corrected for its size, and set against HSE06's band edges, with the energies of the states that are stable or nearly so from a larger supercell of 128 atoms", "program": "VASP 6.6.1 for the supercells and the alignment of the band edges, and our DFT code for the host's permittivities, gap in HSE06 and competing phases, with our own scripts for the search, the relaxations and the size correction", "known_error": "As it's run here, against 10 measured levels of interstitials (all in Si or Ge), this method was 0.08 eV off on average, or 7% of the gap (18% at worst), where guessing mid-gap is 27% off. Any that it didn't find in the gap (2) count as at its edge. That passed our mark. The tests of the method as it's run here weren't blind: the calculation, and our rules for which values count, were refined after results on those cases had been seen, though nothing was fitted to them. Formation energies were checked only for 8 interstitial 3d metals in Si, and were 0.43 eV (16%) from measured ones on average, and mostly too low.", "formation_energies": "They are VASP's, all raised by 0.04 eV, which is our DFT code's difference from it on single points at a charge of +1, each with its own elements. That is because VASP's PAW files here are lighter."}, "values": {"host_band_gap_in_HSE06_eV": 4.53, "stable_charges": [1, 0], "transition_levels": [{"charges": "+1/0", "rests_on": "a hydrogen-like model with r²SCAN's band mass", "above_valence_band_eV": 4.48, "below_conduction_band_eV": 0.05, "kind": "shallow donor"}], "formation_energy_with_fermi_level_at_valence_band_top_eV": {"+1": 1.93, "0": 6.4, "-1": 11.7}, "formation_energy_with_fermi_level_in_mid_gap_eV": 4.19, "growth_for_these_energies": {"chemical_potentials_from_elements_at_0_K_eV": {"Na": -0.84}, "in_equilibrium_with": ["the phases into which the crystal would decompose, in its place", "elemental In", "solid InN from the Materials Project", "solid NaIn₄ (structure by analogy)"]}}, "bader_charges": {"method": "Bader's partition of r²SCAN's density in our DFT code, on VASP's structures and spins, in units of e. They are usually much smaller than formal charges.", "by_the_cell's_charge": {"+1": {"guest": 0.78, "nearest_neighbours": [{"element": "Al", "count": 5, "mean_charge": 2.49, "in_the_perfect_crystal": 2.5}, {"element": "N", "count": 5, "mean_charge": -2.37, "in_the_perfect_crystal": -2.4}]}}}, "second_code": {"method": "Our DFT code repeated the stable states in r²SCAN as single points on VASP's structures and spins, with its own PAW files and its own energies of the elements. It then searched each for a lower electronic state, with the spin free and the atoms held. The structures, the band edges, any change in a larger supercell and any hydrogen-like estimate are taken from the first calculation, so those aren't checked.", "formation_energy_from_the_elements_in_mid_gap": {"VASP_eV": 3.32, "dft_eV": 3.35, "difference_as_percent": 1.1}, "search_by_charge": {"+1": "It found no state more than 0.05 eV lower."}}}, "HSE06": {"method": {"name": "HSE06 supercell at one k-point, with the atoms relaxed from where r²SCAN left them after a search in PBEsol, and corrected for its size, with r²SCAN's changes of energy in a larger supercell of 128 atoms", "program": "Our DFT code, after the semilocal runs in VASP 6.6.1, with our own scripts for the search, the relaxations and the size correction", "known_error": "As it's run here, against 9 measured levels of interstitials (all in Si or Ge), this method was 0.13 eV off on average, or 12% of the gap (28% at worst), where guessing mid-gap is 26% off. Any that it didn't find in the gap (2) count as at its edge. That missed our pass mark, since it lacked over a fifth of the levels. It gave no value for 1 more. The tests of the method as it's run here weren't blind: the calculation, and our rules for which values count, were refined after results on those cases had been seen, though nothing was fitted to them."}, "values": {"host_band_gap_eV": 4.54, "stable_charges": [1, 0], "transition_levels": [{"charges": "+1/0", "rests_on": "a hydrogen-like model with r²SCAN's band mass", "above_valence_band_eV": 4.49, "below_conduction_band_eV": 0.05, "kind": "shallow donor"}]}}, "DD-RSH-CAM": {"method": {"name": "DD-RSH-CAM supercell at one k-point, with the atoms relaxed from where r²SCAN left them after a search in PBEsol, and corrected for its size, with r²SCAN's changes of energy in a larger supercell of 128 atoms", "program": "Our DFT code, after the semilocal runs in VASP 6.6.1, with our own scripts for the search, the relaxations and the size correction", "known_error": "As it's run here, against 9 measured levels of interstitials (all in Si or Ge), this method was 0.23 eV off on average, or 20% of the gap (54% at worst), and mostly too high, where guessing mid-gap is 26% off. Any that it didn't find in the gap (2) count as at its edge. That missed our pass mark, since it lacked over a fifth of the levels. It gave no value for 1 more. The tests of the method as it's run here weren't blind: the calculation, and our rules for which values count, were refined after results on those cases had been seen, though nothing was fitted to them."}, "values": {"host_band_gap_eV": 5.22, "stable_charges": [1, 0], "transition_levels": [{"charges": "+1/0", "rests_on": "a hydrogen-like model with r²SCAN's band mass", "above_valence_band_eV": 5.16, "below_conduction_band_eV": 0.05, "kind": "shallow donor"}]}}}, "agreement": "The functionals r²SCAN, HSE06 and DD-RSH-CAM agree that this defect can turn positive (a donor level), and that it is stable at a charge of +1 and 0. A level counts here however deep it is, and needn't dope the crystal. The one level that can be compared is (+1/0): r²SCAN, HSE06 and DD-RSH-CAM make it shallow by the same hydrogen-like model, and differ by under 1% of the gap. These results aren't independent: the hybrids start from r²SCAN's structures and spins, or from each other's, and try no other charge, and r²SCAN takes HSE06's band edges.", "formation_energy_from_the_elements_in_mid_gap": {"about": "The guest comes from its element at 0 K, and any atom that it replaces returns to its own, so no compound limits their chemical potentials. The Fermi level is in the middle of HSE06's gap, and each method has its own lowest charge there. The elements have r²SCAN's structures and magnetic orders in each method, but for weak moments and moves worth under 0.05 eV, and any change that r²SCAN found in a larger supercell is added in each. Unless it's noted otherwise, the r²SCAN and rev-vdW-DF2 values are VASP's, shifted by our DFT code's difference from it on single points in r²SCAN. The HSE06 value comes from the same code and supercells as its levels, with no dispersion forces. The rev-vdW-DF2 value comes from single points in VASP on r²SCAN's structures and spins, at each charge within 0.5 eV of the lowest in r²SCAN. HSE06's and rev-vdW-DF2's formation energies haven't been checked against measurements.", "r²SCAN": {"program": "VASP, shifted towards our DFT code", "charge": 1, "energy_eV": 3.35}, "HSE06": {"program": "our DFT code", "charge": 1, "energy_eV": 3.51, "by_charge_with_fermi_level_at_valence_band_top_eV": {"+1": 1.24}}, "rev-vdW-DF2": {"program": "VASP, shifted towards our DFT code", "charge": 1, "energy_eV": 3.69}, "agreement": {"on_the_sign": "they agree", "spread_eV": 0.34, "spread_as_percent_of_the_mean_size": 10}}, "explaining_quantities": {"about": "These are for the first supercell, and the charges that came out stable, except those whose energy is only an estimate. Each functional relaxes from the last one's structure, and stops once it's predicted to gain under 8 meV more (16 in r²SCAN, after its first step), so distances may be a few hundredths of an Å off its own minimum, or still the last one's. One k-point can split bonds that should be equal, by as much as 6% for a soft centre in a narrow gap, and so a splitting of that size doesn't show a real distortion. A guest's move off its site may be false too. Orbitals are Kohn–Sham ones at the supercell's one k-point, which misses the band edges, and count from that functional's own valence-band top with no correction for the cell's charge, so they aren't transition levels. The nearest atoms needn't all be bonded.", "host_band_edges_on_r²SCAN's_structure_with_the_mean_potentials_aligned": {"r²SCAN": {"valence_band_top_eV": 0.0, "conduction_band_bottom_eV": 3.81}, "HSE06": {"valence_band_top_eV": -0.63, "conduction_band_bottom_eV": 3.9}}, "host_static_permittivity_in_r²SCAN_principal_values": [8.3, 8.3, 9.5], "r²SCAN": {"moments_and_shares": "within VASP's atomic spheres", "by_charge": {"+1": {"nearest_atoms_Å": {"N": [2.1, 2.26, 2.26, 2.27, 2.27, 2.59], "Al": [2.35, 2.36, 2.4, 2.52, 2.52]}, "largest_move_of_a_host_atom_Å": 0.96, "the_cell's_moment_μB": 0, "highest_filled_orbital": {"eV": 0.22, "percent_on_the_guest": 3}, "lowest_empty_orbital": {"eV": 4.56, "percent_on_the_guest": 0}}}}, "HSE06": {"moments_and_shares": "Hirshfeld's and Voronoi's, in our DFT code", "by_charge": {"+1": {"nearest_atoms_Å": {"N": [2.1, 2.26, 2.26, 2.27, 2.27, 2.59], "Al": [2.37, 2.37, 2.4, 2.52, 2.52]}, "largest_move_of_a_host_atom_Å": 0.97, "the_cell's_moment_μB": 0, "highest_filled_orbital": {"eV": 0.17, "percent_on_the_guest": 3}, "lowest_empty_orbital": {"eV": 5.33, "percent_on_the_guest": 1}}}}, "DD-RSH-CAM": {"moments_and_shares": "Hirshfeld's and Voronoi's, in our DFT code", "by_charge": {"+1": {"nearest_atoms_Å": {"N": [2.1, 2.26, 2.26, 2.27, 2.27, 2.6], "Al": [2.37, 2.37, 2.4, 2.52, 2.52]}, "largest_move_of_a_host_atom_Å": 0.97, "the_cell's_moment_μB": 0, "highest_filled_orbital": {"eV": 0.17, "percent_on_the_guest": 3}, "lowest_empty_orbital": {"eV": 6.1, "percent_on_the_guest": 1}}}}}, "structure": {"host": {"relaxed_in": "r²SCAN", "relaxed_by": "our DFT code", "cell": {"a": 10.17, "b": 6.315, "c": 7.464, "beta": 132.77}, "sites": [["In", "2a", 0, 0, 0], ["Al", "2a", 0.0872, 0, 0.6678], ["Al", "2a", 0.5008, 0, 0.0076], ["Al", "2a", 0.5767, 0, 0.6676], ["Al", "4b", 0.2497, 0.2528, 0.5039], ["Al", "4b", 0.3373, 0.2498, 0.1753], ["N", "2a", 0.2086, 0, 0.0022], ["N", "2a", 0.277, 0, 0.6695], ["N", "2a", 0.6919, 0, 0.0059], ["N", "2a", 0.7506, 0, 0.6437], ["N", "4b", 0.0273, 0.2674, 0.1858], ["N", "4b", 0.439, 0.2528, 0.5054]], "starting_structure": "an ordered model of a disordered alloy, made by putting other elements into a structure from the Materials Project or the Crystallography Open Database and relaxing it with the learned potential PET-OMat"}, "defect_in_r²SCAN": {"supercell_vectors_Å": [[-5.07, 6.315, 5.478], [5.07, 6.315, -5.478], [-5.1, 6.315, -5.481]], "the_16_nearest_atoms_from_the_guest_by_charge_Å": {"+1": [["N", 1.55, 0.0, -1.43], ["N", 1.01, -1.57, 1.28], ["N", 1.01, 1.57, 1.28], ["N", -1.67, -1.48, -0.4], ["N", -1.66, 1.49, -0.41], ["Al", -0.98, -1.65, 1.37], ["Al", -0.98, 1.66, 1.37], ["Al", -1.86, 0.0, -1.51], ["Al", 1.84, -1.63, -0.52], ["Al", 1.84, 1.64, -0.52], ["N", -1.57, 0.0, 2.05], ["Al", 1.72, 0.0, 2.22], ["In", -0.86, -3.1, -1.45], ["In", -0.86, 3.11, -1.45], ["N", 1.25, -3.14, -1.44], ["Al", 1.66, 0.0, -3.28]]}}}, "notes": {"on all the methods": ["Charges from +1 to −1 were calculated, in a supercell of 64 atoms whose images lie 9.8 Å apart. There, at one mean-value k-point, away from Γ, VASP relaxed 78 defect structures with PBEsol, and then, with r²SCAN, the best at each charge that the defect held. A relaxation stops, often at its first step in the second functional, once it is predicted to gain under 4 meV more in the first or 8 meV in the second (16 after its first step), and that gain is counted. One that runs out of steps may have up to 50 meV left. The size correction (after Kumagai and Oba) uses a static permittivity of 8.3 to 9.5 by axis. Of the structures in PBEsol, 24 began from random places, at charges of +1 and −1, and one of these came to no usable end. Where PBEsol left other forms near the best there, the lowest few were relaxed in r²SCAN too. Last, four in PBEsol began from the best structure of a nearby charge. That stage, with its finds carried to nearby charges, lowered the first supercell's own state by 0.46 eV at +1 and 0.16 eV at −1.", "Only its likeliest places and some random ones were calculated, so a lower one may have been missed.", "A guest that takes a host atom's site, and leaves that atom between the others, can count as this defect too, but the search often misses such forms. The values aren't compared with those of the two as separate defects, which may cost less.", "Only the nearest neighbours are listed, so longer bonds may be left out.", "Every value leaves out spin–orbit coupling, which in r²SCAN hardly changes the host's gap.", "The host was relaxed with its symmetry kept. On a coarser k-mesh that both codes took, VASP's gap with the supercell's PAW files differs from our DFT code's in HSE06 by −0.011 eV (−0.2%), and in DD-RSH-CAM by −0.041 eV (−0.8%). The conduction-band bottom is set by our DFT code's gap, so depths below it from VASP's cells would change by as much against VASP's own.", "DD-RSH-CAM's share of exact exchange comes from the electronic permittivity in r²SCAN, and wasn't made self-consistent. Fitted to the screening in the random-phase approximation on r²SCAN's bands, its inverse range is 1.43 Å⁻¹.", "The search can still miss a lower structure. In 91 settled defects of a random sample, twelve further random starting structures at each charge that they held lowered the least energy at some Fermi level by over 0.1 eV in 11, in r²SCAN's first supercell. The median of those falls was 0.4 eV (17% of the gap), and the largest 1.9 eV. Counting unstable charges too, 27 of 424 states fell by over 0.1 eV. This record's values include no such further random structures.", "At a charge of +1 and −1, the stage with random starts replaced the search's earlier state, for a gain of under 0.5 eV. That earlier state didn't go on to any larger supercell or hybrid, where it could be the lower. ", "To scale any error here, 0.1 eV is 2.2% of this crystal's gap in HSE06. The tests and other runs of ours that the methods' notes cite mostly used earlier builds of the programs."], "on r²SCAN": ["Aligned by the mean electrostatic potential, HSE06's valence-band top lies 0.63 eV below r²SCAN's, and its conduction-band bottom 0.09 eV above r²SCAN's, whose gap is 3.81 eV with the supercell's settings. Unless it is said below, a deep level stays put while those edges move, so its depth changes by that edge's shift.", "With r²SCAN, VASP also relaxed the states that are stable or nearly so in a larger supercell, of 128 atoms whose images lie 12.0 Å apart, and corrected them likewise. That changed their energies by +0.13 eV at +1. The results include those changes, while the structures are the first cell's. Any other charge takes the change of the nearest one that was repeated. Counting from the valence-band top, the first cell alone gave (+1/0) shallow, about 0.054 eV from the conduction-band bottom by a hydrogen-like model. A still larger cell might move the formation energy by up to as much again, either way.", "The level (+1/0) is shallow: no deeper state of its electron was found by a search that began in PBEsol, and a hydrogen-like model with a calculated band mass of 0.3 free-electron masses binds it by roughly 0.054 eV. No negative state was found to be stable in the gap (though the crossing (+1/−1) lies only 0.36 eV inside the conduction band).", "At a charge of +1, it has 5 N at 2.10 to 2.27 Å and 5 Al at 2.35 to 2.52 Å, and one Al atom has moved 1.0 Å away from it.", "At a charge of −1 it or the atoms near it can rearrange, but the best such structure that was found misses being stable by 0.76 eV where it comes nearest: it has 4 N at 2.11 to 2.57 Å, 1 In at 2.51 Å and 4 Al at 2.51 to 2.56 Å, and one In atom has moved 1.4 Å away from it.", "By these energies the crystal can't form from N₂ at 1000 K and 1 bar (−1.03 eV for N), so, of the growths that its competing phases allow, the one that needs the least of that gas is taken, whether or not it is the best. These energies put the crystal 45 meV per atom above its competing phases of other formulas, so it is taken as level with them, which narrows the chemical potentials' range or fixes them. From its element at 0 K, whatever else that would form, it costs 0.84 eV less.", "HSE06 often makes so wide a gap too narrow, by a few tenths of an eV or, in the widest, by over 2 eV, so levels may lie further from one edge or both than is given, and one just inside the true gap may be missed. The edges' error also passes into the formation energies of charged states, and of those with a shallow or localised carrier.", "The chemical potentials rest on energies at 0 K in r²SCAN, by our DFT code, of the elements, the host and any competing phases, each relaxed within its symmetry and searched for lower magnetic states in small cells. Those phases were picked from lists of known and predicted crystals by earlier calculations and learned potentials' estimates, so one may have been missed. Unmeasured cells that seem to be only the host with a little of the guest weren't counted.", "The potentials depend on a compound of which our lists have no measured structure. If it isn't really so stable, the defect would usually cost less."], "on HSE06": ["Our DFT code then relaxed the perfect cell and four of the defect's structures in HSE06, on the same lattice. The perfect cell's atoms moved by up to 0.01 Å, which gained 0.01 eV, and the defect's structures were given the same moves beforehand. The valence-band top and the gap of 4.54 eV are HSE06's by our DFT code for the crystal's own cell, whose atoms were relaxed likewise, but on a k-mesh and with its symmetry kept. That widened the gap by 0.01 eV.", "At each structure's end our DFT code searched for a lower electronic state, with the net spin free. The atoms were held in that search, so it can miss a state that is lower only once they have moved. For the states that count it found none more than 0.03 eV lower.", "With r²SCAN, VASP also relaxed the states that are stable or nearly so in a larger supercell, of 128 atoms whose images lie 12.0 Å apart, and corrected them likewise. That changed their energies by +0.13 eV at +1. HSE06 wasn't run in that cell, and its energies at those charges are given the same changes. Any other charge takes the change of the nearest one that was repeated.", "As the Fermi level rises through the gap, the defect's charge goes from +1 to 0. (+1/0) is shallow: no deeper state of its electron was found, and a hydrogen-like model with a calculated band mass of 0.3 free-electron masses binds it by roughly 0.054 eV. No negative state was found to be stable in the gap (though the crossing (+1/−1) lies only 0.27 eV inside the conduction band).", "Counting from the valence-band top, the study from r²SCAN's energies, in HSE06's gap of 4.53 eV on r²SCAN's structure, has (+1/0) shallow, about 0.054 eV from the conduction-band bottom by a hydrogen-like model.", "At a charge of +1, it has 5 N at 2.10 to 2.27 Å and 5 Al at 2.37 to 2.52 Å, and one Al atom has moved 1.0 Å away from it.", "At a charge of −1 it can rearrange, but the best such structure that was found misses being stable by 0.59 eV where it comes nearest: it has 4 N at 2.11 to 2.54 Å, 4 Al at 2.49 to 2.55 Å and 1 In at 2.51 Å, and one In atom has moved 1.3 Å away from it.", "The defect's own relaxation in HSE06 gained 0.01 eV at +1, 0.00 eV at 0 and 0.02 eV at −1.", "These further numbers aren't settled. Another state at a charge of 0 isn't counted, since some of the charge is in a band. If it is counted, then by HSE06's own states, at +1, 0 and −1, (+1/0) lies 0.41 eV inside the conduction band. The energy of so spread an electron depends on the cell. At its one k-point, the perfect crystal's lowest empty level lies 0.94 eV above the conduction-band bottom, and the electron gains up to 0.19 eV by exchange with itself.", "A shallow level's depth isn't the hybrid's own, since the model takes the mass and permittivity that the study in r²SCAN used. HSE06 often makes so wide a gap too narrow, by a few tenths of an eV or, in the widest, by over 2 eV, so levels may lie further from one edge or both than is given, and one just inside the true gap may be missed."], "on DD-RSH-CAM": ["Our DFT code then relaxed the perfect cell and four of the defect's structures in DD-RSH-CAM, on the same lattice. The perfect cell's atoms moved by up to 0.01 Å, which gained 0.01 eV, and the defect's structures were given the same moves beforehand. The valence-band top and the gap of 5.22 eV are DD-RSH-CAM's by our DFT code for the crystal's own cell, whose atoms were relaxed likewise, but on a k-mesh and with its symmetry kept. That widened the gap by 0.01 eV. DD-RSH-CAM's share of exact exchange falls from 100% at short range to 22% at long range, which is the inverse of the crystal's electronic permittivity, and is half way between at 0.3 Å.", "At each structure's end our DFT code searched for a lower electronic state, with the net spin free. The atoms were held in that search, so it can miss a state that is lower only once they have moved. For the states that count it found none more than 0.03 eV lower.", "With r²SCAN, VASP also relaxed the states that are stable or nearly so in a larger supercell, of 128 atoms whose images lie 12.0 Å apart, and corrected them likewise. That changed their energies by +0.13 eV at +1. DD-RSH-CAM wasn't run in that cell, and its energies at those charges are given the same changes. Any other charge takes the change of the nearest one that was repeated.", "As the Fermi level rises through the gap, the defect's charge goes from +1 to 0. (+1/0) is shallow: no deeper state of its electron was found, and a hydrogen-like model with a calculated band mass of 0.3 free-electron masses binds it by roughly 0.054 eV. No negative state was found to be stable in the gap (though the crossing (+1/−1) lies only 0.21 eV inside the conduction band).", "Counting from the valence-band top, the study from r²SCAN's energies, in HSE06's gap of 4.5 eV, has (+1/0) shallow, about 0.054 eV from the conduction-band bottom by a hydrogen-like model.", "At a charge of +1, it has 5 N at 2.10 to 2.27 Å and 5 Al at 2.37 to 2.52 Å, and one Al atom has moved 1.0 Å away from it.", "At a charge of −1 it can rearrange, but the best such structure that was found misses being stable by 0.46 eV where it comes nearest: it has 5 N at 2.11 to 2.56 Å, 4 Al at 2.48 to 2.54 Å and 1 In at 2.51 Å, and one In atom has moved 1.3 Å away from it.", "The defect's own relaxation in DD-RSH-CAM gained 0.01 eV at +1, 0.01 eV at 0 and 0.06 eV at −1.", "These further numbers aren't settled. Another state at a charge of 0 isn't counted, since some of the charge is in a band. If it is counted, then by DD-RSH-CAM's own states, at +1, 0 and −1, (+1/0) lies 0.22 eV inside the conduction band. The energy of so spread an electron depends on the cell. At its one k-point, the perfect crystal's lowest empty level lies 1.04 eV above the conduction-band bottom, and the electron gains up to 0.44 eV by exchange with itself.", "A shallow level's depth isn't the hybrid's own, since the model takes the mass and permittivity that the study in r²SCAN used."]}, "run_times": ["HSE06 single point, with a search for lower states, in our DFT code (64 atoms): 96 s on 8 vCPUs (AMD EPYC).", "HSE06 relaxation, with a search for lower states, in our DFT code, 5 runs (64 to 65 atoms): 173 to 1,082 s each on 8 vCPUs (AMD EPYC, Intel Xeon).", "HSE06 band edges of the host in our DFT code (16 atoms): 20 s on 16 vCPUs (AMD EPYC).", "HSE06 relaxation of the host's own cell in our DFT code (16 atoms): 82 s on 8 vCPUs (Intel Xeon).", "HSE06 band edges of the host in our DFT code (16 atoms): 69 s on 8 vCPUs (Intel Xeon).", "DD-RSH-CAM single point, with a search for lower states, in our DFT code (64 atoms): 427 s on 8 vCPUs (Intel Xeon).", "DD-RSH-CAM relaxation, with a search for lower states, in our DFT code, 5 runs (64 to 65 atoms): 208 to 656 s each on 8 vCPUs (AMD EPYC, Intel Xeon).", "DD-RSH-CAM band edges of the host in our DFT code (16 atoms): 29 s on 16 vCPUs (AMD EPYC).", "DD-RSH-CAM relaxation of the host's own cell in our DFT code (16 atoms): 123 s on 8 vCPUs (Intel Xeon).", "DD-RSH-CAM band edges of the host in our DFT code (16 atoms): 55 s on 8 vCPUs (Intel Xeon).", "HSE06 single point of a reference in our DFT code (1 atoms): 16 s on 8 vCPUs (AMD EPYC).", "r²SCAN single point, with a search for lower states, in our DFT code, 2 runs (64 to 65 atoms): 45 to 65 s each on 8 vCPUs (Intel Xeon).", "r²SCAN single point of a reference in our DFT code (1 atoms): 2 s on 8 vCPUs (AMD EPYC)."]}